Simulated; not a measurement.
{"formula": "K6H2Cl3F", "space_group": "C2/m", "property": "relaxed structure and formation energy", "method": {"name": "r²SCAN+rVV10", "program": "dft"}, "notes": ["A learned potential took the relaxation's first steps, and DFT finished it. No distortion of lower symmetry was looked for, except any that an order of spins or orbitals brings, so the crystal may be unstable against one.", "The hull is built from a list of measured and predicted phases of these elements, in the same method. Most of those were relaxed by a learned potential and then loosely by DFT, which in a few left the potential's cell as it was.", "A label such as K1 counts that element's sites, in the structure's order.", "The formation energy is relative to bcc K, H₂ molecules, Cl₂ molecules and F₂ molecules.", "Our list of phases has no other structure of this formula, so none was compared.", "The gap in r²SCAN+rVV10 is typically 20 to 30% too narrow, by our tests."], "values": {"formation_energy_eV_per_atom": -1.715, "energy_above_hull_meV_per_atom": 26, "cohesive_energy_eV_per_atom": 2.97, "band_gap_eV": 4.57, "gap_is_direct": false, "least_direct_gap_eV": 4.75, "density_g_per_cm3": 1.97, "volume_Å3_per_atom": 25.42, "magnetic_order": "none", "dimensions_of_bonding": 3, "is_polar": false, "nearest_neighbours_Å": {"K–F": 2.76, "K–H": 2.83, "K–Cl": 3.04}, "neighbours": {"K1": "1 F at 2.76 Å, 2 H at 2.83 Å and 3 Cl (2 at 3.04 and 1 at 3.10 Å) [KFH₂Cl₃ octahedron, uneven bonds, angles 84 to 95°]", "K2": "3 H (2 at 2.86 and 1 at 2.88 Å) and 3 Cl (1 at 3.04 and 2 at 3.05 Å) [KH₃Cl₃ octahedron, uneven bonds, angles 86 to 95°]", "K3": "2 F at 2.79 Å, 1 H at 2.83 Å and 3 Cl (1 at 3.05 and 2 at 3.11 Å) [KF₂HCl₃ octahedron, uneven bonds, angles 84 to 96°]", "H": "6 K (3 at 2.83, 2 at 2.86 and 1 at 2.88 Å)", "Cl1": "6 K (2 at 3.04 and 4 at 3.11 Å)", "Cl2": "6 K (2 at 3.04, 3 at 3.05 and 1 at 3.10 Å)", "F": "6 K (2 at 2.76 and 4 at 2.79 Å)"}, "shortest_distances_of_other_pairs_Å": {"K–K": 3.72}, "lowest_mixture_of_other_formulas": [{"formula": "KCl", "space_group": "Fm-3m", "share_of_atoms": 0.5, "formation_energy_eV_per_atom": -2.288, "structure_is_from": "the Materials Project"}, {"formula": "KH", "space_group": "Fm-3m", "share_of_atoms": 0.333, "formation_energy_eV_per_atom": -0.309, "structure_is_from": "the Materials Project"}, {"formula": "KF", "space_group": "Fm-3m", "share_of_atoms": 0.167, "formation_energy_eV_per_atom": -2.967, "structure_is_from": "the Materials Project"}], "energy_above_that_mixture_meV_per_atom": 26}, "structure": {"cell": {"a": 18.163, "b": 4.146, "c": 8.345, "beta": 103.83}, "sites": [["K", "4i", 0.1561, 0, 0.5946], ["K", "4i", 0.1724, 0, 0.0693], ["K", "4i", 0.4956, 0, 0.2749], ["H", "4i", 0.3355, 0, 0.1702], ["Cl", "2a", 0, 0, 0], ["Cl", "4i", 0.3319, 0, 0.6652], ["F", "2c", 0, 0, 0.5]], "relaxed_in": "r²SCAN+rVV10", "before_relaxation": {"source": "a calculated one from the Alexandria database", "space_group": "C2/m", "cell": {"a": 18.569, "b": 4.238, "c": 8.54, "beta": 103.8}, "sites": [["K", "4i", 0.1575, 0, 0.5937], ["K", "4i", 0.1718, 0, 0.0702], ["K", "4i", 0.4955, 0, 0.2715], ["H", "4i", 0.3351, 0, 0.17], ["Cl", "2a", 0, 0, 0], ["Cl", "4i", 0.3325, 0, 0.6659], ["F", "2c", 0, 0, 0.5]]}}, "notes_on_the_results": {"notes": ["No moments survive from a start with parallel spins.", "The band gap is indirect, from a point near k = (1.01, 0.42, −0.48) to a point near k = (0.67, 0, −0.36). The least direct gap lies at a point near k = (0.69, 0, −0.38). Here k is in the reciprocal axes of the conventional cell."], "on_the_method": {"known_error": "On compounds with a large volume per atom in our tests, it missed measured formation enthalpies by 0.06 eV per atom and volumes by 1.7% on average. Its competing phases and elements may have used any of our builds. Put on one zero, their energies agreed within 0.13 meV per atom in nine of ten, but about one magnetic run in fifty ended in another state."}}, "run_times": {"relaxation_and_ground_state": ["The learned potential PET-MAD, first guess at the structure, which DFT may not use (12 atoms): 10 s on 4 vCPUs (Intel Xeon).", "r²SCAN+rVV10 single point (12 atoms, 36 k-points, spin-polarised): 17 s on 4 vCPUs (Intel Xeon).", "r²SCAN+rVV10 relaxation, 2 runs (12 atoms): 7 s (36 k-points, 6 steps) and 10 s (135 k-points, 2 steps) on 16 vCPUs.", "r²SCAN+rVV10 single point with band energies, 2 runs (12 atoms, 36 k-points): 8 s (bands at 87 k-points) and 14 s (bands at 37 k-points) on 16 vCPUs (Intel Xeon).", "r²SCAN+rVV10 single point with band energies (12 atoms, 36 k-points, bands at 22 k-points): 14 s on 4 vCPUs (Intel Xeon).", "Together these used 13 vCPU-minutes."]}}